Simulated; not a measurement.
{"formula": "K4Nb2OS10", "space_group": "Pca2_1", "property": "effective masses", "method": {"name": "r²SCAN+rVV10 without spin–orbit coupling or phonons, as the bare bands' conductivity masses, averaged over each edge's carriers at 300 K", "program": "The DFT code and BoltzTraP2 26.3.1"}, "notes": ["A carrier's mass is the harmonic mean over directions.", "The distance to the next band is the least at one k-point, among the states within 0.1 eV of the edge.", "Coordinates of k are in the reciprocal axes of the conventional cell.", "The remaining notes are on the crystal's structure and ground state.", "The gap in r²SCAN+rVV10 is typically 20 to 30% too narrow, by our tests."], "caution": "Some of these results are doubtful; see the notes after them.", "values": {"electron_mass_mₑ": 3.7, "electron_masses_by_direction_mₑ": {"along c": 2.0, "along b": 4.9, "along a": 8.9}, "electron_density_of_states_mass_mₑ": 3.7, "effective_density_of_conduction_states_at_300_K_per_cm3": 1.8e+20, "conduction_bottom_at": "zone-boundary point k = (0, 0.5, 0)", "distance_to_the_next_conduction_band_eV": 0.0, "hole_mass_mₑ": 5.9, "hole_masses_by_direction_mₑ": {"along b": 2.9, "along c": 7.8, "along a": 33}, "hole_density_of_states_mass_mₑ": 6.9, "effective_density_of_valence_states_at_300_K_per_cm3": 4.5e+20, "valence_top_at": "zone-boundary point k = (0, 0.5, 0)", "distance_to_the_next_valence_band_eV": 0.0}, "structure": {"cell": {"a": 12.583, "b": 7.475, "c": 17.723}, "sites": [["K", "4a", 0.0576, 0.2099, 0], ["K", "4a", 0.1004, 0.1393, 0.3], ["K", "4a", 0.2387, 0.6588, 0.365], ["K", "4a", 0.2384, 0.8156, 0.1372], ["Nb", "4a", 0.0374, 0.2589, 0.7314], ["Nb", "4a", 0.1041, 0.2168, 0.5393], ["O", "4a", 0.0858, 0.7705, 0.2767], ["S", "4a", 0.0058, 0.0269, 0.6323], ["S", "4a", 0.0108, 0.5297, 0.1287], ["S", "4a", 0.0465, 0.4158, 0.4338], ["S", "4a", 0.0649, 0.5851, 0.7208], ["S", "4a", 0.0697, 0.7517, 0.9779], ["S", "4a", 0.1486, 0.0203, 0.7893], ["S", "4a", 0.1602, 0.2676, 0.8417], ["S", "4a", 0.1794, 0.9907, 0.474], ["S", "4a", 0.2342, 0.2522, 0.6451], ["S", "4a", 0.2454, 0.4341, 0.5573]], "relaxed_in": "r²SCAN+rVV10", "starting_structure": "a calculated one from the Materials Project"}, "ground_state": {"method": "r²SCAN+rVV10", "program": "dft", "energy_above_hull_meV_per_atom": 6, "magnetic_order": "none"}, "notes_on_the_results": {"on_the_method": {"known_error": "We have no test on bands as narrow as its electrons' and holes', whose masses depend strongly on the functional, and whose real carriers often hop as small polarons."}}, "run_times": {"this_property": ["r²SCAN+rVV10 single point with band energies, 6 runs (68 atoms, 8 k-points): from 50 s (bands at 12 k-points) to 27 min (bands at 320 k-points) on 16 vCPUs, summing to 60 min.", "BoltzTraP2, band interpolation and Boltzmann transport (68 atoms, 22 bands, 218 irreducible k-points): 6 s on 4 vCPUs (AMD EPYC).", "Together these used 16 vCPU-hours."]}}